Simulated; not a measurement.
{"material": "Ce(001) on B-ended Ta₂B(001) (CuAl₂ structure)", "family": "metal films on borides", "design": {"metal": "Ce(001)", "substrate": "Ta2B(001):B"}, "interface": "Ce(001) on B-ended Ta₂B(001) (CuAl₂ structure)", "metal_structure": "fcc", "model": "A clean film on a clean face, at 0 K. It is strained to a common cell with at least six of its atoms to a layer, and never to a smaller one or a multiple of that, even where the two lattices match, so it usually meets the face at many different sites. The work of adhesion is the work to part them, or twice the metal's surface energy if that is less. The contact angle follows from it by the Young–Dupré equation.", "method": "r²SCAN+rVV10 with PAW at 450 eV, in the DFT code. The learned potential PET-MAD searched for the face's reconstruction and the film's placing, and DFT relaxed the lowest that it found, with the ceramic's lower half held and the film's outer layers rigid. There is no dipole correction. Each material's crystal and surface energy, and an insulator's band edges, were calculated once beforehand, and aren't among this design's timed runs.", "check_against_measurements": {"summary": "The work of adhesion was compared with published wetting, mostly read at second hand (Samsonov 1973, Passerone 2006 and 2007, and others). Nearly all is of liquid drops, whose works were divided by 0.78, the median ratio of the liquids' measured tensions to the calculated surface energies. On 18 pairs, changes were 1.21 J/m² off, against 1.36 for predicting none. All 18 were calculated to wet fully, though 13 were measured at over 90°, perhaps on oxidised faces. Each value is then twice the metal's surface energy, whatever the substrate. With one disputed pair, Cu on TiB₂, the method is no better than predicting no change. The height is unchecked. Those pairs are all on TiB₂, ZrB₂ and HfB₂, so the other borides are unchecked, as are films of Sb, Bi and compounds.", "properties": {"work of adhesion": {"bar": "missed, with an error in a change of 1.21 J/m² where at most 0.45 was allowed, and 55% of signs right where 80% were needed", "least_change_taken_as_resolved": "1.3 J/m²"}}}, "warnings": ["This face's ending names its highest atoms, or an ionic crystal's highest cation, which needn't make up its whole outer plane."], "caution": "Some of these results are doubtful; see the notes after them.", "work_of_adhesion_J_per_m2": 2.92, "work_to_part_J_per_m2": 3.27, "work_to_part_before_sides_relax_J_per_m2": 3.72, "work_to_part_by_PET_MAD_J_per_m2": 3.11, "given_back_as_sides_relax_J_per_m2": {"film": 0.31, "ceramic": 0.14}, "contact_angle_degrees": 0, "metal_surface_energy_J_per_m2": 1.46, "ceramic_surface_energy_mean_of_both_faces_J_per_m2": 3.34, "first_layer_above_highest_ceramic_atom_angstrom": 1.87, "first_layer_to_nearest_ceramic_atom": {"Ce–Ta": {"least_angstrom": 2.9, "mean_angstrom": 3.08, "film_atoms": 13, "film_atoms_near_the_least": 12, "near_means_within_angstrom": 0.35}, "Ce–B": {"least_angstrom": 2.53, "mean_angstrom": 2.77, "film_atoms": 13, "film_atoms_near_the_least": 10, "near_means_within_angstrom": 0.35}}, "in_the_top_angstrom_of_a_cell_of_the_bare_face": "2 B and 4 Ta", "area_angstrom2": 133.4, "film_principal_strains": [-0.0195, -0.0195], "angle_as_laid_between_film_shortest_in_plane_bond_and_face_shortest_repeat_degrees": 33.7, "k_mesh": [2, 2, 1], "crystals": ["Ta₂B is indexed in I4/mcm, with a = 5.775 Å, c = 4.853 Å, as DFT relaxed it. It started from the Crystallography Open Database's entry 1511330, which PET-MAD relaxed first."], "structure_relaxed_by_PET_MAD": {"cell_angstrom": [[11.55, 0.0, 0.0], [0.0, 11.55, 0.0], [0.0, 0.0, 28.325]], "elements": ["Ta", "Ta", "Ta", "Ta", "Ta", "Ta", "Ta", "Ta", "Ta", "Ta", "Ta", "Ta", "Ta", "Ta", "Ta", "Ta", "B", "B", "B", "B", "B", "B", "B", "B", "Ta", "Ta", "Ta", "Ta", "Ta", "Ta", "Ta", "Ta", "Ta", "Ta", "Ta", "Ta", "Ta", "Ta", "Ta", "Ta", "B", "B", "B", "B", "B", "B", "B", "B", "Ta", "Ta", "Ta", "Ta", "Ta", "Ta", "Ta", "Ta", "Ta", "Ta", "Ta", "Ta", "Ta", "Ta", "Ta", "Ta", "B", "B", "B", "B", "B", "B", "B", "B", "Ta", "Ta", "Ta", "Ta", "Ta", "Ta", "Ta", "Ta", "Ta", "Ta", "Ta", "Ta", "Ta", "Ta", "Ta", "Ta", "B", "B", "B", "B", "B", "B", "B", "B", "Ce", "Ce", "Ce", "Ce", "Ce", "Ce", "Ce", "Ce", "Ce", "Ce", "Ce", "Ce", "Ce", "Ce", "Ce", "Ce", "Ce", "Ce", "Ce", "Ce", "Ce", "Ce", "Ce", "Ce", "Ce", "Ce", "Ce", "Ce", "Ce", "Ce", "Ce", "Ce", "Ce", "Ce", "Ce", "Ce", "Ce", "Ce", "Ce", "Ce", "Ce", "Ce", "Ce", "Ce", "Ce", "Ce", "Ce", "Ce", "Ce", "Ce", "Ce", "Ce"], "positions_angstrom": [[4.829, 1.934, 5.5], [4.829, 7.709, 5.5], [10.604, 1.934, 5.5], [10.604, 7.709, 5.5], [0.947, 3.842, 5.5], [0.947, 9.617, 5.5], [6.722, 3.842, 5.5], [6.722, 9.617, 5.5], [1.934, 0.948, 5.5], [1.934, 6.723, 5.5], [7.709, 0.948, 5.5], [7.709, 6.723, 5.5], [3.841, 4.83, 5.501], [3.841, 10.606, 5.501], [9.617, 4.83, 5.501], [9.617, 10.606, 5.501], [2.888, 2.888, 6.632], [2.888, 8.663, 6.632], [8.663, 2.888, 6.632], [8.663, 8.663, 6.632], [0.0, 0.001, 6.638], [0.0, 5.776, 6.638], [5.776, 0.001, 6.638], [5.776, 5.776, 6.638], [1.92, 4.808, 7.89], [1.92, 10.583, 7.89], [7.695, 4.808, 7.89], [7.695, 10.583, 7.89], [4.807, 3.856, 7.889], [4.807, 9.631, 7.889], [10.582, 3.856, 7.889], [10.582, 9.631, 7.889], [3.855, 0.968, 7.889], [3.855, 6.743, 7.889], [9.63, 0.968, 7.889], [9.63, 6.743, 7.889], [0.968, 1.92, 7.89], [0.968, 7.696, 7.89], [6.743, 1.92, 7.89], [6.743, 7.696, 7.89], [0.0, 0.0, 9.082], [0.0, 5.775, 9.082], [5.775, 0.0, 9.082], [5.775, 5.775, 9.082], [2.888, 2.888, 9.082], [2.888, 8.663, 9.082], [8.663, 2.888, 9.082], [8.663, 8.663, 9.082], [4.778, 1.893, 10.36], [4.799, 7.698, 10.352], [10.585, 1.916, 10.348], [10.59, 7.702, 10.34], [0.964, 3.861, 10.349], [0.982, 9.646, 10.362], [6.729, 3.841, 10.311], [6.744, 9.626, 10.347], [1.909, 0.971, 10.362], [1.921, 6.76, 10.354], [7.69, 0.957, 10.334], [7.688, 6.756, 10.345], [3.841, 4.805, 10.335], [3.856, 10.576, 10.363], [9.642, 4.802, 10.344], [9.644, 10.586, 10.348], [2.855, 2.877, 11.683], [2.897, 8.675, 11.715], [8.669, 2.876, 11.646], [8.675, 8.67, 11.672], [11.556, 0.011, 11.707], [11.563, 5.786, 11.672], [5.764, -0.027, 11.689], [5.764, 5.78, 11.645], [1.924, 4.833, 12.775], [1.943, 10.617, 12.805], [7.671, 4.781, 12.664], [7.714, 10.588, 12.764], [4.789, 3.843, 12.701], [4.845, 9.587, 12.787], [10.527, 3.912, 12.832], [10.605, 9.638, 12.776], [3.895, 1.011, 12.874], [3.864, 6.743, 12.789], [9.619, 0.978, 12.779], [9.633, 6.741, 12.732], [0.923, 1.953, 12.79], [0.977, 7.714, 12.795], [6.731, 1.909, 12.706], [6.805, 7.633, 12.837], [11.543, 0.019, 13.694], [11.576, 5.802, 13.601], [5.799, -0.046, 13.607], [5.782, 5.713, 13.556], [2.829, 2.912, 13.6], [2.91, 8.679, 13.682], [8.612, 2.889, 13.585], [8.704, 8.681, 13.588], [18.566, 12.965, 15.51], [10.393, 13.595, 15.565], [7.86, 16.412, 15.47], [15.865, 15.553, 15.475], [12.348, 15.56, 15.605], [10.159, 18.804, 15.464], [6.94, 21.051, 15.582], [16.66, 18.872, 15.591], [13.632, 18.473, 15.654], [12.387, 21.152, 15.576], [9.561, 10.655, 15.553], [15.545, 22.165, 15.565], [13.559, 12.544, 15.538], [6.945, 11.223, 17.85], [11.367, 12.283, 17.846], [8.628, 13.788, 17.704], [15.847, 13.011, 18.266], [13.364, 14.756, 18.008], [10.713, 16.685, 17.568], [7.884, 18.157, 17.748], [17.538, 15.738, 17.648], [15.031, 17.392, 17.952], [12.22, 18.974, 18.035], [9.669, 20.969, 18.032], [16.711, 20.087, 18.035], [14.042, 21.855, 17.856], [18.069, 13.432, 20.515], [10.961, 14.32, 20.515], [8.296, 16.097, 20.515], [15.404, 15.209, 20.515], [12.738, 16.986, 20.515], [10.073, 18.763, 20.515], [7.407, 20.54, 20.515], [17.181, 17.874, 20.515], [14.515, 19.651, 20.515], [11.85, 21.428, 20.515], [9.184, 11.655, 20.515], [16.292, 22.317, 20.515], [13.627, 12.543, 20.515], [6.963, 11.211, 22.825], [11.405, 12.099, 22.825], [8.74, 13.876, 22.825], [15.848, 12.988, 22.825], [13.182, 14.765, 22.825], [10.517, 16.542, 22.825], [7.851, 18.319, 22.825], [17.625, 15.653, 22.825], [14.959, 17.43, 22.825], [12.294, 19.207, 22.825], [9.628, 20.984, 22.825], [16.736, 20.096, 22.825], [14.071, 21.873, 22.825]]}, "structure_relaxed_by_DFT": {"cell_angstrom": [[11.55, 0.0, 0.0], [0.0, 11.55, 0.0], [0.0, 0.0, 28.325]], "elements": ["Ta", "Ta", "Ta", "Ta", "Ta", "Ta", "Ta", "Ta", "Ta", "Ta", "Ta", "Ta", "Ta", "Ta", "Ta", "Ta", "B", "B", "B", "B", "B", "B", "B", "B", "Ta", "Ta", "Ta", "Ta", "Ta", "Ta", "Ta", "Ta", "Ta", "Ta", "Ta", "Ta", "Ta", "Ta", "Ta", "Ta", "B", "B", "B", "B", "B", "B", "B", "B", "Ta", "Ta", "Ta", "Ta", "Ta", "Ta", "Ta", "Ta", "Ta", "Ta", "Ta", "Ta", "Ta", "Ta", "Ta", "Ta", "B", "B", "B", "B", "B", "B", "B", "B", "Ta", "Ta", "Ta", "Ta", "Ta", "Ta", "Ta", "Ta", "Ta", "Ta", "Ta", "Ta", "Ta", "Ta", "Ta", "Ta", "B", "B", "B", "B", "B", "B", "B", "B", "Ce", "Ce", "Ce", "Ce", "Ce", "Ce", "Ce", "Ce", "Ce", "Ce", "Ce", "Ce", "Ce", "Ce", "Ce", "Ce", "Ce", "Ce", "Ce", "Ce", "Ce", "Ce", "Ce", "Ce", "Ce", "Ce", "Ce", "Ce", "Ce", "Ce", "Ce", "Ce", "Ce", "Ce", "Ce", "Ce", "Ce", "Ce", "Ce", "Ce", "Ce", "Ce", "Ce", "Ce", "Ce", "Ce", "Ce", "Ce", "Ce", "Ce", "Ce", "Ce"], "positions_angstrom": [[4.829, 1.934, 5.5], [4.829, 7.709, 5.5], [10.604, 1.934, 5.5], [10.604, 7.709, 5.5], [0.947, 3.842, 5.5], [0.947, 9.617, 5.5], [6.722, 3.842, 5.5], [6.722, 9.617, 5.5], [1.934, 0.948, 5.5], [1.934, 6.723, 5.5], [7.709, 0.948, 5.5], [7.709, 6.723, 5.5], [3.841, 4.83, 5.501], [3.841, 10.606, 5.501], [9.617, 4.83, 5.501], [9.617, 10.606, 5.501], [2.888, 2.888, 6.632], [2.888, 8.663, 6.632], [8.663, 2.888, 6.632], [8.663, 8.663, 6.632], [0.0, 0.001, 6.638], [0.0, 5.776, 6.638], [5.776, 0.001, 6.638], [5.776, 5.776, 6.638], [1.92, 4.808, 7.89], [1.92, 10.583, 7.89], [7.695, 4.808, 7.89], [7.695, 10.583, 7.89], [4.807, 3.856, 7.889], [4.807, 9.631, 7.889], [10.582, 3.856, 7.889], [10.582, 9.631, 7.889], [3.855, 0.968, 7.889], [3.855, 6.743, 7.889], [9.63, 0.968, 7.889], [9.63, 6.743, 7.889], [0.968, 1.92, 7.89], [0.968, 7.696, 7.89], [6.743, 1.92, 7.89], [6.743, 7.696, 7.89], [0.0, 0.0, 9.082], [0.0, 5.775, 9.082], [5.775, 0.0, 9.082], [5.775, 5.775, 9.082], [2.888, 2.888, 9.082], [2.888, 8.663, 9.082], [8.663, 2.888, 9.082], [8.663, 8.663, 9.082], [4.784, 1.907, 10.319], [4.802, 7.704, 10.318], [10.583, 1.918, 10.325], [10.596, 7.708, 10.315], [0.962, 3.859, 10.329], [0.975, 9.65, 10.331], [6.733, 3.842, 10.295], [6.75, 9.624, 10.316], [1.908, 0.976, 10.336], [1.92, 6.76, 10.323], [7.696, 0.956, 10.309], [7.703, 6.748, 10.308], [3.84, 4.807, 10.306], [3.846, 10.589, 10.328], [9.637, 4.798, 10.312], [9.644, 10.584, 10.321], [2.855, 2.883, 11.624], [2.885, 8.683, 11.626], [8.663, 2.871, 11.592], [8.679, 8.672, 11.607], [11.555, 0.012, 11.632], [11.559, 5.786, 11.605], [5.77, -0.018, 11.595], [5.768, 5.787, 11.549], [1.932, 4.845, 12.739], [1.936, 10.624, 12.784], [7.678, 4.788, 12.657], [7.704, 10.58, 12.746], [4.779, 3.863, 12.682], [4.849, 9.589, 12.719], [10.538, 3.9, 12.804], [10.605, 9.642, 12.766], [3.885, 0.999, 12.816], [3.861, 6.765, 12.759], [9.611, 0.955, 12.744], [9.613, 6.721, 12.691], [0.925, 1.947, 12.782], [0.97, 7.718, 12.764], [6.702, 1.936, 12.681], [6.796, 7.656, 12.788], [11.546, 0.021, 13.668], [11.572, 5.808, 13.526], [5.793, -0.032, 13.497], [5.788, 5.727, 13.419], [2.84, 2.899, 13.558], [2.885, 8.699, 13.57], [8.626, 2.864, 13.534], [8.701, 8.683, 13.533], [18.65, 12.813, 15.49], [10.482, 13.687, 15.489], [8.123, 16.191, 15.52], [15.97, 15.125, 15.574], [12.397, 15.575, 15.472], [10.305, 18.894, 15.45], [7.057, 20.781, 15.664], [16.89, 18.412, 15.64], [13.851, 18.481, 15.566], [12.369, 21.036, 15.543], [9.479, 10.718, 15.546], [15.646, 22.043, 15.463], [13.677, 12.455, 15.556], [7.062, 10.953, 18.007], [11.5, 11.84, 18.034], [8.862, 13.605, 17.835], [15.971, 12.719, 18.099], [13.419, 14.59, 17.901], [10.74, 16.312, 18.026], [8.021, 18.034, 17.938], [17.618, 15.508, 17.789], [15.05, 17.39, 17.978], [12.406, 18.937, 18.114], [9.818, 20.759, 18.014], [16.89, 19.944, 18.014], [14.222, 21.491, 17.891], [18.202, 13.221, 20.404], [11.094, 14.11, 20.404], [8.429, 15.887, 20.404], [15.537, 14.998, 20.404], [12.871, 16.775, 20.404], [10.206, 18.552, 20.404], [7.54, 20.329, 20.404], [17.314, 17.664, 20.404], [14.648, 19.441, 20.404], [11.983, 21.218, 20.404], [9.317, 11.444, 20.404], [16.425, 22.106, 20.404], [13.76, 12.333, 20.404], [7.096, 11.0, 22.714], [11.538, 11.889, 22.714], [8.873, 13.666, 22.714], [15.981, 12.777, 22.714], [13.315, 14.554, 22.714], [10.65, 16.331, 22.714], [7.984, 18.108, 22.714], [17.758, 15.443, 22.714], [15.092, 17.22, 22.714], [12.427, 18.997, 22.714], [9.761, 20.774, 22.714], [16.869, 19.885, 22.714], [14.204, 21.662, 22.714]]}, "work_of_adhesion_is_capped": "The calculated work to part is larger than the metal's own work of cohesion, so the work of adhesion is the latter. The work to part is the interface's, and a margin of under about 0.1 J/m² doesn't settle which would break first.", "notes_on_the_results": {"warnings": ["The first layer's atoms have moved sideways against one another by 0.7 Å in rms, so that layer has turned or rearranged under the rest of the film, and the results are for that structure. In PET-MAD this placing takes 3.11 J/m² to part, against a median of 3.11 for all 16.", "The ceramic's top, from which the height is taken, is at its highest B, and 0.28 Å above the bare face's. Of the atoms in its outer 1 Å, 7 of 8 B have risen by 0.11 to 0.28 Å. The rest have kept their heights within 0.1 Å."]}, "run_times": ["search of a film's placings with PET-MAD (148 atoms): 148 s on 16 vCPUs (AMD EPYC).", "r²SCAN+rVV10 relaxation of a slab, 13 runs (52 to 148 atoms): 2,294 to 7,578 s each on 16 vCPUs (Intel Xeon).", "r²SCAN+rVV10 relaxation of a slab, 2 runs (96 atoms): 77 to 578 s each on 16 vCPUs (Intel Xeon)."]}